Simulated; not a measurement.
{"film": "W", "face": "W(110)", "precursor": "W(CH3)6", "co_reactants": ["O2"], "about": "A calculated cycle of thermal atomic layer deposition (ALD), in growth on one face of the film itself, so it says nothing of nucleation on another material. Its values are calculated, and use a measurement only where they say so. The precursor and the process may never have been tried, and volatility wasn't calculated. * marks an adsorbed species, (g) a gas and (s) a solid. Formulas show which atoms are joined, and no multiple bonds.", "caveat": "In rev-vdW-DF2's tests of this slab with Cl, CO and an adatom, a finer k-mesh than the energies' moved an energy of adsorption by up to 0.04 eV (2.1%), a wider cell (where the site was the same) by 0.010 eV (0.5%), and more held layers by 0.02 eV (0.8%), where the percentages are of those energies' mean size.", "series": ["Thermal ALD on W(110) with O2, in which the metal's precursor changes", "Thermal ALD on W(110) from W(CH3)6, in which the co-reactant changes", "Thermal ALD from W(CH3)6 and O2, in which the film or its face changes"], "conditions": "W(CH3)6 at 10 Pa for 2 s, then O2 at 100 Pa for 10 s, each followed by 5 s in vacuum.", "method": {"slab": "The slab was cut from the crystal at rev-vdW-DF2's lattice (a = 3.172 Å), and is 6.7 Å thick, with its lowest 50% of atoms held.", "dft": "Plane-wave PAW DFT in our DFT code. Each adsorbed fragment and each step was calculated alone on a slab about 11 to 14 Å wide. Learned potentials proposed poses and paths, and rev-vdW-DF2 gave the structures and the adsorbates' harmonic vibrations. r²SCAN+rVV10, optB88-vdW and RPBE are single points on those. optB88-vdW is close kin to rev-vdW-DF2, so their agreement shows little. RPBE has no dispersion, and can leave a molecule unbound on those structures, which acts as a false barrier to its landing, so its kinetics means little for bulky precursors.", "network": "The steps were listed by rule: the loss of each ligand, the scissions of small fragments, chosen transfers of H and of ligands, and the ways to volatile products. A step outside that list may be faster. A metal complex or silane that any of our cycles doses is taken only in the pose in which it lands, even where a step makes it on the face. Some have a form that is lower by 0.2 to about 2 eV, so such a step can be far too slow. No step here joins C* to C2*, which can matter. ", "rates": "Harmonic transition-state theory, on the adsorbates' own modes less a saddle's lowest, with those under 50 cm⁻¹ raised to that, and ideal gases with their full entropy. There's no tunnelling, and equivalent paths count once. Diffusion and a molecule's landing in its adsorbed state are assumed to have no barrier. An atom joins or leaves a solid, with no barrier, as a bare adatom. On a flat face a lone one usually lies well above the solid, so the last ligand may leave more easily at a real step or island. A metal atom can also do so with one of the face's O, as at a kink, and in a further run with one halogen. Either can give etching, which may or may not be real. Where DFT's layers of a compound film's own elements, or of Al or Zn, gather into islands, atoms also pass straight between those and the solids, which can speed etching as well as growth, though a step's values are a lone adatom's. Other atoms first have to leave theirs.", "simulation": "Our own mean-field rate equations, with 15 sites a nm² and nothing fitted to measurements, ran from the clean face for up to 100 cycles. Residues can go on building up for thousands, so even a growth that isn't marked as still changing may later fall, or stop. By-products never return, one with a metal, Si or B but no C or H leaves no faster than its vapour pressure in that functional allows (where it isn't also a reactant, and the calculated solids and 100 Pa of O2 can make it up; RPBE's is often many powers of ten above the others', and can give false etching), and the face keeps its structure. In a cycle, residues stay on top and block the face, and a solid that their chemical potentials favour is only noted. The precursor was also run by itself, on the steps that all its cycles on this face share, and once more with its metal's carbides, nitrides, oxides and phosphides free to grow and one atomic layer of the film within reach. Any carbon of its own can also become graphite, with no barrier, in a third such run, and in no other. In those three its own O, and its N except on a nitride, are crowded as its other fragments are. No other solid has a surface of its own, so the model can miss the growth of an oxide that ends a real window. The cycles ended sooner only where they repeated exactly, or were very slow to integrate. Any others are marked as still changing if their deposit varied by over 5% plus 0.005 atoms a nm² in the last 30, unless they swing. A swing's mean can depend on the time steps. Bare foreign adatoms that are under 1e-20 a site name no solid, unless the face also holds islands of them, or bare carbon chains.", "crowding": "A fragment's binding weakens as in DFT's layers of it, or of one with the same two or more atoms other than H, and steeply beyond the densest, which a small cell can make too sharp for a large ligand. Any other, and NH3, is raised by the layer's spreading pressure times its van der Waals footprint, and if it's volatile by at most its binding. Any attraction in DFT's layers is left out, unless single atoms gather into islands. A gas with a calculated vapour pressure counts as volatile above 1e-4 Pa, a sharp switch that can itself start or stop the growth. Only this cycle's own layers lend their curves, so another cycle on this face may crowd the same fragment differently. A molecule that may lie on top of the layer takes almost no room, so one that evaporates slowly can pile up past a layer. A metal complex's saddle is raised as its reactants are, and any other by the mean of its two sides. There are no hydrogen bonds between unlike species, so NH3 and H2O are hindered too much. In 5678 of our rev-vdW-DF2 calculations of a fragment or a saddle in a layer of another, made after this rule was chosen, the mean rise was 0.52 eV, and 0.80 eV by this rule, whose mean error was 0.50 eV (77% of the rises' mean size). 40% of those layers were of O, CO, Cl or F, and 75% on pure metals. A full layer can jam, since a step's products need their whole size in it, which can give a false lack of growth. Growth can be very sensitive to those sizes: making one residue 7% smaller cut one cycle's a hundredfold, and giving fragments that differ only in H their own sizes, in place of one, moved some onsets by over 200 K, in several functionals alike. The model also assumes that H crowds only H, that bare metal atoms crowd only each other, that a co-reactant's own O, N, halogen, Si, B, Al or Zn species crowd only each other (but for O beside a halide or oxide precursor), and that all the rest crowd each other. In DFT's layers those groups do crowd each other. The assumption stands in for a real layer's defects and for reactions on top of it, so the groups' amounts can add up to more than a real face holds. One further run has a single group."}, "checks_against_measurements": ["This model missed our pass mark against published processes (70% of each outcome right, and temperatures within 50 K, better than guessing their median and 75% in order). So did an earlier version, whose cases guided its changes. It ran at its own doses, on flat faces, and is fitted to no case, but wasn't built blind to any. Growth counted, self-limited or not, at any temperature that the paper tried, unless one foreign solid stayed favoured. The figures are rev-vdW-DF2's. Its new cases are too few for a pass. Of 6 processes that grew the metal, it grew it in 3, but all of those are just old cases with one more dose. In 6 that grew an oxide or a nitride, it grew no metal, but nothing else either. For 7 precursors, its temperatures of decomposition were a mean 219 K from the published ones (42% of the absolute temperature; +162 K with its sign), or 120 K (23%; +40 K) if their carbon can become graphite, against 85 K for guessing their median. Many of the published ones are only upper bounds, and one is disputed. On the old cases, which are no test of the changes, it grew the metal in 19 of the 24 that did (RPBE in 4, and rev-vdW-DF2 in 2 if every adsorbate crowds every other), and wrongly in 3 of the 11 that didn't. It was off by 78 K (16%; +58 K) in 18 lowest reported temperatures of growth, against 47 K for guessing, and by 267 K (50%; +255 K) in 8 of decomposition, or 126 K (24%; +37 K) with graphite, against 86 K. Temperatures outside 50 to 650 °C count as those ends, and without graphite 9 of the 15 precursors didn't decompose below 650 °C. Most of the processes that grew the metal burn the ligands of Ru, Rh or Ir, and none confirms the model's growth from a chloride, or of a silicide or an aluminide.", "The model also missed our pass mark on published processes for Co, Cu, Ni, Pt, W and four nitrides, with no silicide or aluminide among them. They were listed beforehand, but the model was then changed after runs on closely related cycles, and a few weren't calculated. In rev-vdW-DF2 it grew the metal in 13 of 15 that did (7 if every adsorbate crowds every other, and 4 in RPBE), though two of those were only a Cu precursor's own decomposition. The count stayed at 13 until more of nitrogen's steps were added, which made it 14, but that came after these results had been seen, so the gain is no test. It grew the metal in just 2 of 12 more that had been set aside as poorer tests. It grew a conducting nitride in 2 of 10 that did, and only from 450 °C. Of 28 that gave an oxide, another nitride or nothing, it wrongly grew the conductor in 11 (4 with that crowding), and nothing in 14. With O₂ or O₃ as the only co-reactant, all 12 processes of Co, Cu, Ni and W really gave oxides, but it gave the metal in 7. It was off by a mean 122 K (23% of the absolute temperature; +89 K with its sign) in 11 lowest reported temperatures of growth, most of all on the nitrides, against 79 K for guessing their median. In 11 temperatures of decomposition, many only bounds and none on Cu or Ni, it was off by 264 K (51%; +264 K), or 135 K (26%; +84 K) with graphite, against 66 K. Those figures count as 650 °C the 2 that didn't grow below that, and the 7 that didn't decompose (1 with graphite).", "Against the tabulated enthalpies of 26 whole reactions of 12 precursors (halides, carbonyls and RuO₄), for each molecule of precursor, the mean absolute error was 1.57 eV (47% of the mean size) in rev-vdW-DF2, 1.59 (47%) in r²SCAN+rVV10, 1.94 (57%) in optB88-vdW and 1.76 (52%) in RPBE. Every one was too far uphill in every method, so the methods' spread doesn't show this error. VASP repeated three of them in all but RPBE, and was a further 0.05 to 0.36 eV uphill (2% to 13% of the error). In rev-vdW-DF2, 93 differences between them of over 0.3 eV (5.1 on average) were 15% off, and 95% had the right sign. So rev-vdW-DF2 missed our pass mark (0.5 eV and 15%). For 3 that burn two precursors' ligands, the mean absolute error was 5.53 eV (8.9% of the mean size) in rev-vdW-DF2, 4.46 (7.1%) in r²SCAN+rVV10, 5.67 (9.1%) in optB88-vdW and 4.88 (7.8%) in RPBE. So rev-vdW-DF2 missed our pass mark (the same).", "Against 15 barriers of small molecules on Ru, Rh, Ir and NiAl, derived from measurements (three are those of functionals that match molecular beams, one of them RPBE), the mean absolute error was 0.41 eV (46% of the mean size) in rev-vdW-DF2, 0.50 (55%) in r²SCAN+rVV10, 0.35 (39%) in optB88-vdW and 0.16 (18%) in RPBE. On average rev-vdW-DF2 put the 7 from the gas 0.56 eV (77%) too low, the 5 splittings on the surface 0.29 eV (31%) too low and the 3 recombinations 0.28 eV (22%) too high. In rev-vdW-DF2, 29 differences between them of over 0.2 eV (0.87 on average) were 58% off, and 86% had the right sign. So rev-vdW-DF2 missed our pass mark (0.2 eV and 25%, with differences under 50% off and 85% right in sign). RPBE met it. Trends between faces are barely tested. No measured case had a halogen, a precursor or a large ligand, or was on Mo or a silicide.", "Against 9 binding energies of H, O and small molecules on Ru, Rh and Ir, derived from measurements, the mean absolute error was 0.33 eV (29% of the mean size) in rev-vdW-DF2, 0.49 (43%) in r²SCAN+rVV10, 0.33 (29%) in optB88-vdW and 0.29 (25%) in RPBE. In rev-vdW-DF2, all of them were too strong. RPBE's error is mostly that of NH₃ and two alkanes, which it binds too weakly or not at all. In rev-vdW-DF2, 7 differences between them of over 0.2 eV (0.61 on average) were 25% off, and 100% had the right sign. So rev-vdW-DF2 missed our pass mark (0.2 eV and 25%, with differences under 50% off and 85% right in sign). Trends between faces are barely tested. No measured case had a halogen, a precursor or a large ligand, or was on Mo or a compound."], "this_network": {"fragments": 49, "steps": {"with a saddle": 93, "with no saddle on their lowest proposed path": 1, "with an estimated top": 3}, "layers": 10}, "how_steps_are_given": "Each functional's list is the reaction energy and the barrier (electronic, in eV), and log10 of the rate constant per second at 200, 300 and 400 °C. All are for the bare face, and count from reactants that lie apart, so crowding changes them. A rate is the constant times each reactant's coverage, and a landing's is for one site at its dose's pressure. The bonds and the prefactor are rev-vdW-DF2's, and the prefactor goes with the electronic barrier at 300 °C. The lists of fastest steps rank only scissions, chosen transfers and desorption, and not additions or most other reverse steps, which may be faster.", "cycle": {"simulation": "rev-vdW-DF2's at 300 °C", "outcome": "self-limited growth", "its last cycle's balance for each W atom, to two figures, without traces but with side reactions, which an endless supply of gas can make huge": "W(CH3)6(g) + 6 O2(g) → W(s) + 6 CO2(g) + 9 H2(g)", "route": "One closed route along that cycle's net flows, for one unit of W. Others run beside it, so its net reaction needn't be the balance.", "net": {"reaction": "W(CH3)6(g) + 6 O2(g) → W(s) + 6 CO2(g) + 9 H2(g)", "electronic energy, and free energy at 200, 300 and 400 °C with each gas at 1 bar, in eV": {"rev-vdW-DF2": [-24.44, -29.94, -30.81, -31.7], "r²SCAN+rVV10": [-23.36, -28.85, -29.73, -30.62], "optB88-vdW": [-24.39, -29.88, -30.75, -31.65], "RPBE": [-24.02, -29.52, -30.39, -31.28]}, "agreement": "The functionals agree on the sign at 300 °C, where they differ by up to 1.08 eV, or 4% of its mean size.", "by_other_methods": {"about": "Enthalpy at 298 K, partly from measurement. The gases and the solid's free atoms are in each method, in Gaussians, with rev-vdW-DF2's vibrations. The atoms condense by their elements' measured enthalpies of sublimation (CRC Handbook, 2000), and a compound forms from its elements in rev-vdW-DF2. It has no spin–orbit coupling, whose lowering of a heavy atom would put deposition further downhill. No rate or simulation uses it. Against the tabulated enthalpies of 12 reductions of gaseous halides and oxides by H₂, the mean absolute error was 0.46 eV (20% of the mean size) in ωB97M-V, 0.55 (23%) in ωB97M(2) and 0.35 (15%) in CCSD(T). So ωB97M-V missed our pass mark (0.5 eV and 15%). On the 26 reactions by which the slabs' methods were checked, the mean absolute error was 0.72 eV (21% of the mean size) in ωB97M-V, 0.85 (25%) in ωB97M(2) and 0.32 (9.4%) in CCSD(T). On the 3 that burn ligands, the mean absolute error was 1.68 eV (2.7% of the mean size) in ωB97M-V, 1.68 (2.7%) in ωB97M(2) and 0.32 (2.1%) in CCSD(T) (on the 1 that gave a value). No scored case had Rh or Ir.", "enthalpy_at_25_°C_eV": {"CCSD(T)": -26.93, "ωB97M-V": -26.46, "ωB97M(2)": -26.26}}}, "doses": [{"dose": "W(CH3)6", "sum": "W(CH3)6(g) → W(s) + 9 H2(g) + 3 C2*", "steps": [{"step": "W(CH3)6(g) → W(CH3)6*", "rev-vdW-DF2": [-0.84, 0.0, 3.7, 3.6, 3.6], "r²SCAN+rVV10": [-1.05, 0.0, 3.7, 3.6, 3.6], "optB88-vdW": [-0.88, 0.0, 3.7, 3.6, 3.6], "RPBE": [0.32, 0.32, -3.2, -2.5, -2.0]}, {"step": "W(CH3)6* → W(CH3)5* + CH3*", "rev-vdW-DF2": [-4.26, 0.04, 11.7, 11.7, 11.8], "r²SCAN+rVV10": [-4.71, 0.02, 12.0, 12.0, 12.0], "optB88-vdW": [-3.77, 0.09, 11.2, 11.3, 11.4], "RPBE": [-3.08, 0.17, 10.4, 10.6, 10.8], "bonds_at_the_saddle": "W–C 2.31 Å", "log10_prefactor": 12.1}, {"step": "W(CH3)5* → W(CH3)4* + CH3*", "note": "Its lowest proposed path had no saddle. Any further barrier is the height of a pose on that path over the lowest one.", "rev-vdW-DF2": [-0.69, 0.07, 12.4, 12.5, 12.6], "r²SCAN+rVV10": [-0.83, 0.05, 12.6, 12.6, 12.7], "optB88-vdW": [-0.68, 0.04, 12.6, 12.7, 12.7], "RPBE": [-0.68, 0.0, 13.0, 13.0, 13.0], "log10_prefactor": 13.1}, {"step": "W(CH3)4* → W(CH3)3* + CH3*", "rev-vdW-DF2": [-0.65, 0.05, 12.5, 12.6, 12.7], "r²SCAN+rVV10": [-0.73, 0.03, 12.7, 12.8, 12.8], "optB88-vdW": [-0.64, 0.06, 12.5, 12.5, 12.6], "RPBE": [-0.88, 0.04, 12.6, 12.7, 12.7], "bonds_at_the_saddle": "W–C 2.95 Å", "log10_prefactor": 13.0}, {"step": "W(CH3)3* → W(CH3)2* + CH3*", "rev-vdW-DF2": [-0.95, 0.19, 10.7, 11.0, 11.3], "r²SCAN+rVV10": [-1.1, 0.2, 10.6, 10.9, 11.2], "optB88-vdW": [-0.83, 0.18, 10.8, 11.1, 11.4], "RPBE": [-0.74, 0.22, 10.4, 10.8, 11.1], "bonds_at_the_saddle": "W–C 2.71 Å", "log10_prefactor": 12.7}, {"step": "W(CH3)2* → W(CH2)(CH3)* + H*", "rev-vdW-DF2": [-0.2, 0.4, 10.0, 10.6, 11.0], "r²SCAN+rVV10": [-0.32, 0.43, 9.7, 10.3, 10.8], "optB88-vdW": [-0.07, 0.43, 9.7, 10.3, 10.8], "RPBE": [-0.02, 0.44, 9.6, 10.2, 10.7], "bonds_at_the_saddle": "C–H 1.62 Å", "log10_prefactor": 14.1}, {"step": "W(CH2)(CH3)* → W(CH3)* + CH2*", "rev-vdW-DF2": [0.05, 0.59, 8.0, 9.2, 10.0], "r²SCAN+rVV10": [0.03, 0.58, 8.1, 9.3, 10.1], "optB88-vdW": [-0.04, 0.51, 8.9, 9.9, 10.6], "RPBE": [-0.25, 0.35, 10.6, 11.3, 11.8], "bonds_at_the_saddle": "W–C 2.98 Å", "log10_prefactor": 14.4}, {"step": "W(CH3)* → W(CH2)* + H*", "rev-vdW-DF2": [-0.41, 0.39, 8.5, 9.0, 9.4], "r²SCAN+rVV10": [-0.53, 0.47, 7.7, 8.3, 8.8], "optB88-vdW": [-0.24, 0.49, 7.5, 8.1, 8.6], "RPBE": [0.02, 0.7, 5.2, 6.3, 7.1], "bonds_at_the_saddle": "C–H 1.56 Å", "log10_prefactor": 12.5}, {"step": "W(CH2)* → W* + CH2*", "rev-vdW-DF2": [-0.39, 0.22, 10.5, 10.8, 11.1], "r²SCAN+rVV10": [-0.41, 0.2, 10.6, 11.0, 11.2], "optB88-vdW": [-0.41, 0.21, 10.5, 10.9, 11.2], "RPBE": [-0.43, 0.22, 10.4, 10.8, 11.1], "bonds_at_the_saddle": "W–C 3.13 Å", "log10_prefactor": 12.8}, {"step": "CH3* → CH2* + H*", "times": "4", "rev-vdW-DF2": [-0.43, 0.58, 8.4, 9.3, 10.0], "r²SCAN+rVV10": [-0.52, 0.62, 8.0, 8.9, 9.6], "optB88-vdW": [-0.39, 0.6, 8.1, 9.1, 9.7], "RPBE": [-0.39, 0.62, 8.0, 9.0, 9.7], "bonds_at_the_saddle": "C–H 1.69 Å", "log10_prefactor": 14.4}, {"step": "CH2* → CH* + H*", "times": "6", "rev-vdW-DF2": [-0.88, 0.18, 11.9, 12.1, 12.2], "r²SCAN+rVV10": [-1.08, 0.09, 12.8, 12.9, 12.9], "optB88-vdW": [-0.86, 0.22, 11.4, 11.7, 11.9], "RPBE": [-0.92, 0.15, 12.2, 12.3, 12.5], "bonds_at_the_saddle": "C–H 1.46 Å", "log10_prefactor": 13.7}, {"step": "CH* → C* + H*", "times": "6", "rev-vdW-DF2": [0.11, 1.28, 0.6, 2.8, 4.4], "r²SCAN+rVV10": [0.01, 1.27, 0.7, 2.9, 4.4], "optB88-vdW": [0.17, 1.33, 0.1, 2.3, 4.0], "RPBE": [0.25, 1.32, 0.2, 2.5, 4.1], "bonds_at_the_saddle": "C–H 1.58 Å", "log10_prefactor": 14.1}, {"step": "2 C* → C2*", "times": "3", "rev-vdW-DF2": [-0.17, 1.71, -4.8, -1.7, 0.5], "r²SCAN+rVV10": [-0.07, 1.87, -6.5, -3.1, -0.7], "optB88-vdW": [-0.24, 1.65, -4.1, -1.1, 1.0], "RPBE": [-0.37, 1.5, -2.5, 0.2, 2.2], "bonds_at_the_saddle": "C–C 2.04 Å", "log10_prefactor": 13.4}, {"step": "2 H* → H2*", "times": "9", "rev-vdW-DF2": [1.03, 1.07, 2.5, 4.6, 6.0], "r²SCAN+rVV10": [1.21, 1.23, 0.6, 3.0, 4.8], "optB88-vdW": [1.0, 1.05, 2.8, 4.7, 6.1], "RPBE": [1.01, 1.06, 2.7, 4.7, 6.1], "bonds_at_the_saddle": "H–H 1.05 Å", "log10_prefactor": 14.0}, {"step": "H2* → H2(g)", "times": "9", "rev-vdW-DF2": [0.43, 0.43, 10.3, 11.0, 11.5], "r²SCAN+rVV10": [0.58, 0.58, 8.8, 9.7, 10.4], "optB88-vdW": [0.37, 0.37, 11.0, 11.5, 11.9], "RPBE": [0.25, 0.25, 12.2, 12.6, 12.8], "log10_prefactor": 14.8}, {"step": "W* → W(s)", "reaction_energy_eV": {"rev-vdW-DF2": -1.3, "r²SCAN+rVV10": -1.36, "optB88-vdW": -1.22, "RPBE": -1.2}}]}, {"dose": "O2", "sum": "6 O2(g) + 3 C2* → 6 CO2(g)", "steps": [{"step": "O2(g) → O2*", "times": "6", "rev-vdW-DF2": [-1.62, 0.0, 5.2, 5.1, 5.1], "r²SCAN+rVV10": [-1.41, 0.0, 5.2, 5.1, 5.1], "optB88-vdW": [-1.65, 0.0, 5.2, 5.1, 5.1], "RPBE": [-1.17, 0.0, 5.2, 5.1, 5.1]}, {"step": "O2* → 2 O*, with no saddle by assumption", "times": "6", "note": "Many starts of O2* fell apart as they relaxed on the learned potential PET-MAD, so the simulation lets it split and rejoin with no saddle, beside any path that has one. DFT didn't test that.", "reaction_energy_eV": {"rev-vdW-DF2": -6.97, "r²SCAN+rVV10": -7.58, "optB88-vdW": -6.98, "RPBE": -6.43}}, {"step": "C2* + O* → CCO*", "times": "3", "rev-vdW-DF2": [2.29, 2.89, -17.4, -12.1, -8.3], "r²SCAN+rVV10": [2.57, 3.2, -20.7, -14.8, -10.6], "optB88-vdW": [2.31, 2.9, -17.4, -12.1, -8.3], "RPBE": [2.12, 2.87, -17.2, -11.9, -8.1], "bonds_at_the_saddle": "C–O 1.58 Å", "log10_prefactor": 13.4}, {"step": "CCO* → CO* + C*", "times": "3", "rev-vdW-DF2": [-0.27, 0.83, 4.9, 6.5, 7.6], "r²SCAN+rVV10": [-0.43, 0.89, 4.3, 6.0, 7.1], "optB88-vdW": [-0.26, 0.77, 5.6, 7.0, 8.0], "RPBE": [-0.22, 0.62, 7.2, 8.3, 9.2], "bonds_at_the_saddle": "C–C 1.76 Å", "log10_prefactor": 13.8}, {"step": "C* + O* → CO*", "times": "3", "rev-vdW-DF2": [1.85, 2.49, -13.0, -8.4, -5.2], "r²SCAN+rVV10": [2.06, 2.76, -15.9, -10.8, -7.2], "optB88-vdW": [1.81, 2.45, -12.6, -8.0, -4.9], "RPBE": [1.53, 2.36, -11.6, -7.2, -4.2], "bonds_at_the_saddle": "C–O 1.88 Å", "log10_prefactor": 13.5}, {"step": "CO* + O* → CO2*", "times": "6", "rev-vdW-DF2": [1.52, 1.69, -5.3, -2.2, 0.0], "r²SCAN+rVV10": [1.7, 1.89, -7.4, -3.9, -1.4], "optB88-vdW": [1.53, 1.68, -5.2, -2.1, 0.1], "RPBE": [1.56, 1.71, -5.5, -2.4, -0.1], "bonds_at_the_saddle": "C–O 1.69 Å", "log10_prefactor": 12.7}, {"step": "CO2* → CO2(g)", "times": "6", "rev-vdW-DF2": [1.63, 1.63, -0.7, 2.3, 4.4], "r²SCAN+rVV10": [1.89, 1.89, -3.5, 0.0, 2.4], "optB88-vdW": [1.58, 1.58, -0.2, 2.7, 4.7], "RPBE": [0.7, 0.7, 9.2, 10.4, 11.3], "log10_prefactor": 16.6}]}]}, "competing_reactions": {"fastest_steps_of_each_reactant_and_ligand": {"W(CH3)6*": [{"step": "W(CH3)6* → W(CH3)5* + CH3*", "values": "as above"}, {"step": "W(CH3)6* → W(CH2)(CH3)5* + H*", "rev-vdW-DF2": [-3.23, 0.41, 9.3, 9.9, 10.2], "r²SCAN+rVV10": [-3.65, 0.43, 9.1, 9.7, 10.1], "optB88-vdW": [-2.73, 0.47, 8.7, 9.3, 9.8], "RPBE": [-1.92, 0.58, 7.5, 8.3, 9.0], "bonds_at_the_saddle": "C–H 1.49 Å", "log10_prefactor": 13.5}, {"step": "W(CH3)6* + H* → W(CH3)5* + CH4*", "note": "Its top isn't a converged saddle, but is held where a learned potential's was. In DFT further bonds parted beyond its top.", "rev-vdW-DF2": [-3.4, 0.3, 9.3, 9.8, 10.2], "r²SCAN+rVV10": [-3.56, 0.31, 9.2, 9.7, 10.1], "optB88-vdW": [-3.08, 0.32, 9.1, 9.7, 10.1], "RPBE": [-2.66, 0.39, 8.3, 9.0, 9.5], "log10_prefactor": 12.5}, {"step": "W(CH3)6* → W(CH3)6(g)", "rev-vdW-DF2": [0.84, 0.84, 7.5, 9.0, 10.0], "r²SCAN+rVV10": [1.05, 1.05, 5.2, 7.1, 8.4], "optB88-vdW": [0.88, 0.88, 7.1, 8.7, 9.7], "RPBE": [-0.32, 0.0, 13.0, 13.1, 13.1], "log10_prefactor": 16.4}], "O2*": [{"step": "O2* → 2 O*, with no saddle by assumption", "values": "as above"}, {"step": "O2* → 2 O*", "rev-vdW-DF2": [-6.97, 0.11, 11.4, 11.6, 11.7], "r²SCAN+rVV10": [-7.58, 0.09, 11.6, 11.8, 11.9], "optB88-vdW": [-6.98, 0.1, 11.5, 11.6, 11.8], "RPBE": [-6.43, 0.18, 10.6, 10.9, 11.2], "bonds_at_the_saddle": "O–O 1.30 Å", "log10_prefactor": 12.5}, {"step": "O2* → O2(g)", "rev-vdW-DF2": [1.62, 1.62, -0.9, 2.0, 4.0], "r²SCAN+rVV10": [1.41, 1.41, 1.3, 3.8, 5.5], "optB88-vdW": [1.65, 1.65, -1.2, 1.7, 3.7], "RPBE": [1.17, 1.17, 3.9, 5.9, 7.3], "log10_prefactor": 16.2}], "CH3*": [{"step": "CH3* → CH2* + H*", "values": "as above"}, {"step": "CH3* + O* → CH2* + OH*", "rev-vdW-DF2": [0.86, 1.4, -0.7, 1.7, 3.4], "r²SCAN+rVV10": [0.89, 1.47, -1.5, 1.0, 2.8], "optB88-vdW": [0.88, 1.46, -1.4, 1.1, 2.9], "RPBE": [0.9, 1.45, -1.3, 1.2, 3.0], "bonds_at_the_saddle": "C–H 1.59 Å, H–O 1.21 Å", "log10_prefactor": 14.0}, {"step": "CH3* → CH3(g)", "rev-vdW-DF2": [2.71, 2.71, -11.5, -6.5, -3.1], "r²SCAN+rVV10": [2.76, 2.76, -11.9, -6.9, -3.4], "optB88-vdW": [2.58, 2.58, -10.0, -5.3, -2.1], "RPBE": [2.09, 2.09, -4.8, -1.1, 1.5], "log10_prefactor": 17.3}]}, "the_precursor_alone": {"about": "One dose and purge of the precursor on the clean face at 400 °C, in rev-vdW-DF2's simulation.", "gases_given_off_less_taken_up_per_nm2": {"H2(g)": 21, "W(CH3)6(g)": -2.3, "CH4(g)": 0.006}, "left_on_each_nm2": {"C2*": 7.0}, "one_of_its_routes": "W(CH3)6(g) → W(s) + 9 H2(g) + 3 C2*", "steps": [{"step": "W(CH3)6(g) → W(CH3)6*", "values": "as above"}, {"step": "W(CH3)6* → W(CH3)5* + CH3*", "values": "as above"}, {"step": "W(CH3)5* → W(CH3)4* + CH3*", "values": "as above"}, {"step": "W(CH3)4* → W(CH3)3* + CH3*", "values": "as above"}, {"step": "W(CH3)3* → W(CH3)2* + CH3*", "values": "as above"}, {"step": "W(CH3)2* → W(CH2)(CH3)* + H*", "values": "as above"}, {"step": "W(CH2)(CH3)* → W(CH3)* + CH2*", "values": "as above"}, {"step": "W(CH3)* → W(CH2)* + H*", "values": "as above"}, {"step": "W(CH2)* → W* + CH2*", "values": "as above"}, {"step": "CH3* → CH2* + H*", "times": "4", "values": "as above"}, {"step": "CH2* → CH* + H*", "times": "6", "values": "as above"}, {"step": "CH* → C* + H*", "times": "6", "values": "as above"}, {"step": "2 C* → C2*", "times": "3", "values": "as above"}, {"step": "2 H* → H2*", "times": "9", "values": "as above"}, {"step": "H2* → H2(g)", "times": "9", "values": "as above"}, {"step": "W* → W(s)", "values": "as above"}]}, "by_thermodynamics": {"about": "Each reactant's most favourable overall reaction by itself or with the film, whatever its rate, among the calculated solids and this network's gases, by rev-vdW-DF2's free energy at 300 °C.", "W(CH3)6": {"reaction": "5 W(s) + W(CH3)6(g) → 6 WC(s) + 9 H2(g)", "electronic energy, and free energy at 200, 300 and 400 °C with each gas at 1 bar, in eV": {"rev-vdW-DF2": [-3.92, -9.65, -10.49, -11.33], "r²SCAN+rVV10": [-2.99, -8.71, -9.55, -10.39], "optB88-vdW": [-3.48, -9.2, -10.04, -10.88], "RPBE": [-1.57, -7.3, -8.13, -8.98]}, "agreement": "The functionals agree on the sign at 300 °C, where they differ by up to 2.36 eV, or 25% of its mean size."}, "O2": {"reaction": "0.7234 W(s) + O2(g) → 0.04255 W17O47(s)", "electronic energy, and free energy at 200, 300 and 400 °C with each gas at 1 bar, in eV": {"rev-vdW-DF2": [-6.19, -5.28, -5.1, -4.92], "r²SCAN+rVV10": [-6.32, -5.42, -5.24, -5.06], "optB88-vdW": [-6.47, -5.56, -5.38, -5.2], "RPBE": [-5.42, -4.51, -4.33, -4.15]}, "agreement": "The functionals agree on the sign at 300 °C, where they differ by up to 1.05 eV, or 21% of its mean size."}}, "decomposition_in_the_gas": {"method": "Single points in Gaussian bases in our DFT code, on PBE0-D3(BJ) structures, for the single steps that a search with the learned potential OrbMol-v2 found likeliest. Saddles have transition-state theory's rates, and bonds that break without one a ceiling, from rejoining at every collision. The rates are for 10 Pa of the vapour in 100 Pa of N2, and are forward ones alone, so less is lost where the products rejoin. Surfaces, chains and routes of several steps aren't counted, and can be far faster. Against 5 measured rates of silanes' and aluminium alkyls' eliminations at high pressure, the rates were off by a mean factor of 18.1 in ωB97M-V, 19.8 in PBE0-D3(BJ) and 86.0 in r²SCAN-D4. As free-energy barriers, in ωB97M-V, 8 differences between them of over 0.2 eV (0.68 on average) were 29% off, and 100% had the right sign. So ωB97M-V missed our pass mark (tenfold, with differences under 50% off and 85% right in sign). No transition metal's rate was checked, nor the slowing at low pressure. These rates aren't in the simulation.", "W(CH3)6": {"fastest_at_400_°C": "W(CH3)6 → W(CH3)5 + CH3", "log10 of a ceiling on the calculated channels' forward rate per second at 200, 300 and 400 °C": {"ωB97M-V": [3.1, 5.5, 6.3], "PBE0-D3(BJ)": [3.7, 5.7, 6.4], "r²SCAN-D4": [4.3, 5.9, 6.5], "ωB97M(2)": [1.8, 4.8, 6.1], "CCSD(T)": [2.6, 5.3, 6.2]}}, "O2": {"fastest_at_400_°C": "O2 → 2 O", "log10 of a ceiling on the calculated channels' forward rate per second at 200, 300 and 400 °C": {"ωB97M-V": [-48.3, -38.7, -32.0], "PBE0-D3(BJ)": [-49.1, -39.4, -32.5], "r²SCAN-D4": [-51.4, -41.2, -34.1], "ωB97M(2)": [-47.9, -38.4, -31.7], "CCSD(T)": [-45.8, -36.6, -30.2]}}}}, "simulated_growth": {"about": "Simulated every 25 °C. Growth is the metal's atoms a nm² in the last cycle, and counts from 0.15. It's unlimited, as in chemical vapour deposition, if it's over 30 or if a dose of the precursor by itself still deposits over a quarter as much after 200 to 1,900 s of it, on the shared steps, which lack any traps or routes that this cycle's add. That deposit may then still be changing, by tenfold or more. What one reactant deposits otherwise is named at about that share, and etching is a net loss of the metal. Such rates assume an endless supply of gas. Self-limited growth needn't be saturated, since the cycle may clear the residues that stop a reactant by itself. A window is where growth is self-limited, the metal's share of the deposit is within 9 at.% of the film's, the precursor doesn't go on depositing with its residues, and no foreign solid is named. One is named only if it's favoured at the end of every dose (in unlimited growth, of the precursor's), among the elements and the incomplete set of compounds, nearly all binary, that were calculated. The face also has to hold over one atom a nm² of each of its foreign elements, even if only in whole ligands, so a solid may be favoured within a window too. Of several, the one that gains most for each of its atoms is named, though another may be more stable. Where the cycles swing, and no solid passes that test in all of them, one that passes it in over half of them is named. All four functionals put every checked deposition from a halide, a carbonyl or RuO4 too far uphill, by about half of its enthalpy's mean size, so a lack of growth, or etching, may be false even where they agree.", "doubt": "With O2 or O3 alone, all 12 checked published processes of Co, Cu, Ni and W gave oxides, which can't grow in these cycles, so the growth of metallic W is probably false. The precursor's carbon has no sink in the model's main runs, so any that stays shuts the face, and limits the growth by assumption. A lack of deposition by the precursor alone, or a window's upper end, is therefore no sign that it's stable. In the other limit, if its carbon can also become graphite with no barrier, which may be too easy, the precursor alone first goes on depositing at 100 °C in rev-vdW-DF2. Only bare C atoms and chains become graphite, so any other fragments can jam the face, and delay that by over 100 K. At 75 °C in rev-vdW-DF2; 100 to 125 °C in r²SCAN+rVV10 the cycles don't settle, but swing, and their mean is given. Such swings need the model's uniform layer, and may not be real. Near or below the simulated amounts of O*, DFT's layers rebuild the face or react, so their saturation is unsure, and a real face may go on reacting. Whether rev-vdW-DF2 has a window rests on which adsorbates are assumed to crowd each other.", "rev-vdW-DF2": {"outcomes": {"50 to 75 °C": "no growth of W, with solid W17O47 favoured", "100 to 175 °C": "self-limited growth, with solid W17O47 favoured", "200 to 650 °C": "self-limited growth"}, "°C": [100, 150, 200, 250, 300, 350, 400], "W in a cycle": [2.8, 2.8, 2.7, 2.6, 2.7, 2.8, 2.8], "W from the precursor alone, with no sink for its carbon": [0, 0, 0, 0, 0, 0, 0], "W from the precursor alone, if its residues can form solids, and its carbon graphite, with no barrier": [0.99, 6.3, 6.4, 5.9, 5.5, 5.4, 5.5], "where_the_layer_swings_from_cycle_to_cycle_so_that_the_last_ones'_mean_is_given": "75 °C", "C left in broken ligands by its first dose": [14, 14, 13, 13, 14, 14, 14], "at_75_°C_where_the_cycles_give_no_growth": {"left_on_each_nm2": {"O*": 20, "H*": 11, "CHCHO*": 4.8, "CHCO*": 0.82}}}, "r²SCAN+rVV10": {"outcomes": {"50 °C": "self-limited growth, with solid W17O47 favoured", "75 °C": "no growth of W, with solid W17O47 favoured", "100 to 225 °C": "self-limited growth, with solid W17O47 favoured", "250 °C": "self-limited growth, with solid WO2 favoured", "275 to 650 °C": "self-limited growth"}, "°C": [100, 150, 200, 250, 300, 350, 400], "W in a cycle": [0.19, 2.8, 2.7, 2.8, 2.8, 2.8, 2.8], "W from the precursor alone, with no sink for its carbon": [0, 0, 0, 0, 0, 0, 0], "W from the precursor alone, if its residues can form solids, and its carbon graphite, with no barrier": [0.026, 2.0, 8.6, 8.2, 7.7, 7.4, 7.4], "where_the_layer_swings_from_cycle_to_cycle_so_that_the_last_ones'_mean_is_given": "100 to 125 °C", "C left in broken ligands by its first dose": [14, 14, 14, 14, 14, 14, 14]}, "optB88-vdW": {"outcomes": {"50 to 250 °C": "self-limited growth, with solid W17O47 favoured", "275 to 650 °C": "self-limited growth"}, "°C": [100, 150, 200, 250, 300, 350, 400], "W in a cycle": [2.6, 2.8, 2.7, 2.6, 2.7, 2.8, 2.8], "W from the precursor alone, with no sink for its carbon": [0, 0, 0, 0, 0, 0, 0], "W from the precursor alone, if its residues can form solids, and its carbon graphite, with no barrier": [0.73, 4.9, 5.8, 5.2, 4.7, 4.4, 4.3], "C left in broken ligands by its first dose": [13, 14, 13, 13, 14, 14, 14]}, "RPBE": {"outcomes": {"50 to 150 °C": "no growth of W, with solid WO3 favoured", "175 °C": "no growth of W, with solid W17O47 favoured", "200 °C": "no growth of W, with solid WO3 favoured", "225 °C": "no growth of W, with solid W17O47 favoured", "250 °C": "no growth of W, with solid WO3 favoured", "275 °C": "no growth of W, with solid W17O47 favoured", "300 to 325 °C": "no growth of W, with solid WO3 favoured", "350 to 500 °C": "no growth of W, with solid W17O47 favoured", "525 to 650 °C": "no growth of W"}, "°C": [100, 150, 200, 250, 300, 350, 400], "W in a cycle": [0, 0, 0, 0, 0, 0, 0], "W from the precursor alone, with no sink for its carbon": [0, 0, 0, 0, 0, 0, 0], "W from the precursor alone, if its residues can form solids, and its carbon graphite, with no barrier": [0, 0, 0, 0, 0, 0, 0], "C left in broken ligands by its first dose": [0, 0, 0, 0, 0, 0, 0.0089], "at_400_°C_where_the_cycles_give_no_growth": {"left_on_each_nm2": {"O*": 14}, "most_limiting_step": "W(CH3)6* → W(CH3)5* + CH3*, in the dose and purge of W(CH3)6. Its barrier on the bare face is 0.17 eV. Made ten times faster both ways, it raises the growth a few cycles later from 0.0015 to 0.014, the most of 19 tried that pile up no residue. Over the last 20 of 200 more cycles the mean growth is 0.014 with that haste, and 0.0015 without."}}, "rev-vdW-DF2, if every adsorbate crowds every other": {"50 to 125 °C": "no growth of W, with solid W17O47 favoured", "150 to 175 °C": "no growth of W, with solid C favoured", "200 to 650 °C": "no growth of W, with solid W17O47 favoured"}}, "one_simulated_cycle": {"about": "Cycle 3 of rev-vdW-DF2's simulation at 300 °C, on each nm². Only the largest amounts are given.", "doses": [{"dose": "W(CH3)6", "gases_given_off_less_taken_up": {"H2(g)": 25, "W(CH3)6(g)": -2.7, "CO2(g)": 2.7, "CO(g)": 0.014, "CH4(g)": 0.01}, "left_after_its_purge": {"O*": 14, "C2*": 6.6, "C*": 0.56}}, {"dose": "O2", "gases_given_off_less_taken_up": {"O2(g)": -16, "CO2(g)": 14}, "left_after_its_purge": {"O*": 19}}]}, "simulated_window_up_to_400_°C": {"rev-vdW-DF2": "200 to 400 °C", "r²SCAN+rVV10": "275 to 400 °C", "optB88-vdW": "275 to 400 °C", "RPBE": "none", "agreement": "The functionals disagree on whether there is one.", "rev-vdW-DF2, if every adsorbate crowds every other": "none", "what the precursor's own deposition leaves of each window if its carbon can also become graphite with no barrier": {"rev-vdW-DF2": "none", "r²SCAN+rVV10": "none", "optB88-vdW": "none"}, "caveat": "Within rev-vdW-DF2's window, a long dose of the precursor by itself favours solid C. It might go on decomposing on that solid, which the model can't show, so a real window may end far lower.", "solids_within_a_cycle": "At 300 °C rev-vdW-DF2 favours solid C after W(CH3)6, by 0.58 eV an atom; and W17O47 after O2, by 1.75 eV an atom. The model keeps such atoms on top, for another dose to remove, so a real film may be less pure, or that solid.", "self-limited growth, without the window's other conditions": {"rev-vdW-DF2": "100 to 400 °C", "r²SCAN+rVV10": "50 and 100 to 400 °C", "optB88-vdW": "50 to 400 °C", "RPBE": "none"}}}